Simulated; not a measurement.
{"formula": "CoRhZnGe", "space_group": "F-43m", "property": "magnetocrystalline anisotropy and orbital moments", "method": {"name": "r²SCAN with spin–orbit coupling, in the projected form, by second variation, summed by tetrahedra", "program": "dft", "known_error": "On 20 ferromagnetic metals in our tests, given their measured structures and orders, it had the measured easy direction for 16 and the anisotropy constant within a factor of two for 10, but another order can reverse its sign. r²SCAN has no unique form for spins that can tilt. On 60 random magnets with small cells, in the DFT code but with smearing, older PAW data and coarser k-meshes, the spin–orbit part in its multicollinear form, which we trust less, differed from the projected form's by a median of 21%, and had the other sign for 6. In the projected form, second variation came within 10% of self-consistent runs for 56 of the 58 of those that had both."}, "notes": ["The anisotropy is for 0 K, and includes the dipolar energy. We haven't tested the orbital moments against measurements.", "The remaining notes are on the crystal's structure and ground state.", "r²SCAN puts the magnetic metals Cr, Fe and Co too low in energy beside many of their compounds, so one that has been made can seem unstable, most of all where that element is among its competing phases.", "r²SCAN can give a metal moments that are too large, or that the real one lacks, and can choose the wrong order."], "structure": {"cell": {"a": 5.879}, "sites": [["Co", "4a", 0, 0, 0], ["Rh", "4b", 0.5, 0.5, 0.5], ["Zn", "4c", 0.25, 0.25, 0.25], ["Ge", "4d", 0.75, 0.75, 0.75]], "relaxed_in": "r²SCAN", "starting_structure": "a calculated one from the Open Quantum Materials Database"}, "values": {"anisotropy_constant_MJ_per_m3": -0.49, "anisotropy_energy_meV_per_magnetic_atom": -0.16, "easy_plane_at_right_angles_to": "c", "direction_is_clear_of_the_k_point_error": true, "orbital_moments_μB": {"spins along c": {"Co": 0.038}, "spins along a": {"Co": 0.05}}}, "ground_state": {"method": "r²SCAN", "program": "dft", "energy_above_hull_meV_per_atom": 74, "magnetic_order": "antiferromagnetic"}, "notes_on_the_results": {"notes": ["In the calculated order, spins are opposed in 2/3 of the Co–Co pairs at 4.16 Å and in none at 5.88 Å. The real crystal's pattern can be another.", "Spin–orbit coupling is added to the collinear state by second variation. In r²SCAN the spin moments within atomic spheres are Co ±1.29 μB.", "The spins lie in the plane at right angles to c. Along c they cost 0.157 meV per magnetic atom more, so K = −0.49 MJ/m³, to within about 0.02 from the k-points and how they are summed. The order has less symmetry than the crystal, and this is for the domain whose spins are reversed by the shortest step along [011] and kept by that along [110].", "In meV per magnetic atom, the energy along a less that along c is made of −0.158 from spin–orbit coupling in second variation with smearing, +0.004 from removing the smearing and −0.003 from the dipolar fields between the atoms (without a sample's shape). Half the change in each element's spin–orbit energy is Co −0.034, Rh −0.146, Zn +0.007, Ge +0.009. That splits what two elements cause together equally between them, and would add up to the first part if second order were exact.", "Orbital moments are means over a site's atoms, projected on orthogonalised (Löwdin) atomic orbitals, in second variation, and positive where parallel to the atom's spin.", "The dipolar part is summed over the spin density of the run without spin–orbit coupling. It leaves out each atom's field on itself, taking an atom to be all the points that lie nearest to it.", "In its projected form, r²SCAN sees the spin density only along the direction that is being tested, so a tilt of the spins away from that direction has no exchange field.", "The finest k-mesh has 4,536 points. The directions' energies are summed on it by tetrahedra, which have no smearing but converge more slowly with the k-mesh. The density, the spin and orbital moments and the elements' shares have a Gaussian smearing of 0.1 eV. The PAW data and the cutoff, of 561 eV, are the defaults of the DFT code."]}, "run_times": {"this_property": ["r²SCAN single point (8 atoms, 567 k-points, spin-polarised): 21 s on 4 vCPUs (Intel Xeon).", "NumPy and SciPy, dipolar sum over the spin density: 3 s on 4 vCPUs (Intel Xeon).", "r²SCAN single point with force-theorem magnetic anisotropy, continued from the converged state (8 atoms, 567 k-points, 4,536-point k-mesh for the non-self-consistent bands, spin-polarised): 5.3 min on 4 vCPUs (Intel Xeon).", "Together these used 23 vCPU-minutes."]}}